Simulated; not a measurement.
{"formula": "CsPO2S", "space_group": "P2_1/c", "property": "relaxed structure and formation energy", "method": {"name": "r²SCAN", "program": "dft", "known_error": "On oxides and halides in our tests, it missed measured formation enthalpies by 0.07 eV per atom and volumes by 1% on average. Its competing phases and elements may have used any of our builds. Put on one zero, their energies agreed within 0.13 meV per atom in nine of ten, but about one magnetic run in fifty ended in another state."}, "notes": ["A learned potential took the relaxation's first steps, and DFT finished it. No distortion of lower symmetry was looked for, except any that an order of spins or orbitals brings, so the crystal may be unstable against one.", "The hull is built from a list of measured and predicted phases of these elements, in the same method. Most of those were relaxed by a learned potential and then loosely by DFT, which in a few left the potential's cell as it was.", "A label such as Cs1 counts that element's sites, in the structure's order.", "The formation energy is relative to bcc Cs, black P (measured enthalpies usually start from red P or else from white P, which lies higher), O₂ molecules and orthorhombic S₈.", "The gap in r²SCAN is typically 20 to 30% too narrow, by our tests."], "values": {"formation_energy_eV_per_atom": -1.908, "energy_above_hull_meV_per_atom": 9, "cohesive_energy_eV_per_atom": 4.45, "band_gap_eV": 4.89, "gap_is_direct": true, "least_direct_gap_eV": 4.89, "density_g_per_cm3": 3.12, "volume_Å3_per_atom": 24.25, "magnetic_order": "none", "dimensions_of_bonding": 3, "is_polar": false, "nearest_neighbours_Å": {"P–O": 1.49, "P–S": 1.96, "Cs–O": 3.02}, "neighbours": {"Cs1": "5 O at 3.10 to 3.56 Å and 5 S at 3.58 to 4.04 Å", "Cs2": "4 O at 3.02 to 3.43 Å and 4 S at 3.76 to 3.97 Å [1 more S at 4.31 Å]", "Cs3": "3 O (1 at 3.08, 1 at 3.10 and 1 at 3.15 Å) and 4 S (2 at 3.62, 1 at 3.64 and 1 at 3.65 Å) [1 more O at 3.83 Å]", "P1, P2 and P3": "3 O at 1.49 to 1.64 Å and 1 S at 1.96 Å", "O1, O3 and O6": "1 P at 1.49 Å and 3 Cs at 3.02 to 3.23 Å", "O2": "2 P at 1.63 and 1.64 Å (132° apart) and 2 Cs at 3.42 and 3.56 Å", "O4": "2 P at 1.62 and 1.63 Å (128° apart) and 1 Cs at 3.43 Å", "O5": "2 P at 1.62 and 1.63 Å (130° apart)", "S1 and S2": "1 P at 1.96 Å and 4 Cs at 3.58 to 4.04 Å", "S3": "1 P at 1.96 Å and 5 Cs at 3.62 to 3.97 Å"}, "shortest_distances_of_other_pairs_Å": {"Cs–P": 3.83}, "lowest_mixture_of_other_formulas": [{"formula": "CsPO3", "space_group": "P2_1/c", "share_of_atoms": 0.667, "formation_energy_eV_per_atom": -2.452, "structure_is_from": "the Materials Project"}, {"formula": "Cs2P2S6", "space_group": "Immm", "share_of_atoms": 0.333, "formation_energy_eV_per_atom": -0.846, "structure_is_from": "the Materials Project"}], "energy_above_that_mixture_meV_per_atom": 9}, "measured": ["Measured at an unlisted temperature: a = 13.108 Å, b = 8.337 Å, c = 13.013 Å and β = 91.54° (Izvestiya Akademii Nauk SSSR, Neorganicheskie Materialy 28, 1486, 1992; COD 1536411). The relaxed volume is 2.4% larger. In the measured cell, the relaxed fractional coordinates put every atom within 0.13 Å of its measured place.", "Measured: volume 23.69 Å³/atom (diffraction)."], "structure": {"cell": {"a": 13.327, "b": 8.395, "c": 13.011, "beta": 91.77}, "sites": [["Cs", "4e", 0.0296, 0.215, 0.1612], ["Cs", "4e", 0.256, 0.4962, 0.9038], ["Cs", "4e", 0.4225, 0.2073, 0.6834], ["P", "4e", 0.1487, 0.6957, 0.6213], ["P", "4e", 0.2364, 0.0485, 0.9838], ["P", "4e", 0.366, 0.666, 0.6089], ["O", "4e", 0.1336, 0.6049, 0.7178], ["O", "4e", 0.1498, 0.5719, 0.5247], ["O", "4e", 0.2375, 0.1966, 0.0468], ["O", "4e", 0.262, 0.734, 0.118], ["O", "4e", 0.3375, 0.5548, 0.5103], ["O", "4e", 0.3848, 0.5675, 0.7025], ["S", "4e", 0.0565, 0.6315, 0.0826], ["S", "4e", 0.218, 0.0612, 0.8343], ["S", "4e", 0.4681, 0.6804, 0.0668]], "relaxed_in": "r²SCAN", "before_relaxation": {"source": "a measured one from the Crystallography Open Database", "space_group": "P2_1/c", "cell": {"a": 13.108, "b": 8.337, "c": 13.013, "beta": 91.54}, "sites": [["Cs", "4e", 0.0335, 0.2227, 0.1621], ["Cs", "4e", 0.2561, 0.5031, 0.902], ["Cs", "4e", 0.4227, 0.2105, 0.6802], ["P", "4e", 0.1475, 0.6928, 0.6202], ["P", "4e", 0.2386, 0.0462, 0.98], ["P", "4e", 0.3676, 0.6678, 0.6099], ["O", "4e", 0.132, 0.603, 0.7159], ["O", "4e", 0.1502, 0.569, 0.5244], ["O", "4e", 0.2388, 0.199, 0.0388], ["O", "4e", 0.2611, 0.733, 0.118], ["O", "4e", 0.3409, 0.555, 0.5108], ["O", "4e", 0.3864, 0.569, 0.7028], ["S", "4e", 0.0525, 0.6345, 0.0818], ["S", "4e", 0.2225, 0.0484, 0.8315], ["S", "4e", 0.4706, 0.6771, 0.0688]]}}, "notes_on_the_results": {"notes": ["Its formula gives only the ratio of its atoms. Judged by their distances, some form P3S3O6 groups.", "Through its 3 O and 1 S, each P shares corners with 2 P (P–O–P 128 to 132°). That count leaves out Cs.", "Another structure of this formula, one from the Materials Project in space group P-1, lies 2 meV per atom above the crystal, which counts as a tie, and its volume is about 2% smaller.", "The relaxed crystal is itself among the listed phases, one from the Materials Project, and the Materials Project or the COD lists a sample in its space group.", "No moments survive from a start with parallel spins.", "The band gap is direct, at Γ."]}, "run_times": {"relaxation_and_ground_state": ["The learned potential PET-MAD, first guess at the structure, which DFT may not use (60 atoms): 27 s on 4 vCPUs (AMD EPYC).", "r²SCAN single point, 2 runs (60 atoms): 25 s (12 k-points, spin-polarised) and 26 s (24 k-points) on 16 vCPUs (AMD EPYC).", "r²SCAN relaxation (60 atoms, 12 k-points, 6 steps): 32 s on 16 vCPUs (AMD EPYC).", "r²SCAN single point with band energies, 2 runs (60 atoms, 12 k-points): 22 s (bands at 5 k-points) and 47 s (bands at 32 k-points) on 16 vCPUs (AMD EPYC).", "Together these used 42 vCPU-minutes."]}}